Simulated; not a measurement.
{"formula": "Ba4Au2Zn", "space_group": "Cm", "property": "plasma frequency and Fermi velocity", "method": {"name": "r²SCAN", "program": "The DFT code and BoltzTraP2 26.3.1", "known_error": "In our tests on 28 metals, its plasma frequencies missed the measured ones by 13% in the median and were mostly too high, most of all in the magnets Fe and FeSn, at 1.7 and 2.6 times the measured."}, "notes": ["BoltzTraP2 interpolated the bands from 2157 irreducible k-points. The sums over the Fermi surface are at 300 K, without spin–orbit coupling. The plasma frequency is Drude's, unscreened. All electrons are taken to have one mean free path λ, which isn't calculated. Correlations that make electrons heavier are left out.", "These are the figures of the magnetic order that is given, and can change much with that order."], "caution": "The crystal's structure or ground state is in some doubt; see the notes after the results.", "values": {"plasma_frequency_eV": 1.83, "rms_fermi_velocity_1e5_m_per_s": 2.58, "resistivity_times_mean_free_path_1e-16_ohm_m2": 40.9, "lowest_plasma_frequency_eV": 1.64, "highest_plasma_frequency_eV": 2.11, "resistivity_times_mean_free_path_along_best_axis_1e-16_ohm_m2": 31.4, "resistivity_times_mean_free_path_along_worst_axis_1e-16_ohm_m2": 49.5, "spin_polarisation_of_current_percent": -13}, "structure": {"cell": {"a": 12.884, "b": 10.273, "c": 8.804, "beta": 109.56}, "sites": [["Ba", "2a", 0, 0, 0], ["Ba", "2a", 0.004, 0, 0.506], ["Ba", "2a", 0.4948, 0, 0.9882], ["Ba", "2a", 0.5009, 0, 0.5117], ["Ba", "4b", 0.2295, 0.2428, 0.8649], ["Ba", "4b", 0.2407, 0.2446, 0.3706], ["Au", "2a", 0.2822, 0, 0.6392], ["Au", "2a", 0.2829, 0, 0.1437], ["Au", "4b", 0.4417, 0.2639, 0.7222], ["Zn", "2a", 0.783, 0, 0.1451], ["Zn", "2a", 0.797, 0, 0.6487]], "relaxed_in": "r²SCAN", "starting_structure": "a calculated one from the Alexandria database"}, "ground_state": {"method": "r²SCAN", "program": "dft", "energy_above_hull_meV_per_atom": 34, "magnetic_order": "ferromagnetic", "kind_of_order_is_decided_in_this_method": false}, "notes_on_the_results": {"notes": ["The plasma frequency is 2.11 eV along b, 1.69 at 22° from the normal to the ab plane and 1.64 at 6° from [10−1], with a root mean square of 1.83.", "The resistivity times λ is 31.4 × 10⁻¹⁶ Ω m² along b, 47.0 at 2° from the normal to the bc plane and 49.5 at 2° from c, with a harmonic mean of 40.9.", "The mean plasma frequency is 1.21 eV for the majority spin and 1.37 eV for the minority spin, which add in squares. In these sums the two spins have 0.37 and 0.38 states per eV and atom, with root-mean-square velocities of 2.43 and 2.71 × 10⁵ m/s. With one relaxation time, the current's spin polarisation is 13%, in favour of the minority spin.", "The remaining notes are on the crystal's structure and ground state.", "The magnetic order is undecided, since no order with opposed spins was tried. DFT often gives a metal weak moments that the real one lacks, so this one's may not be real."]}, "run_times": {"this_property": ["r²SCAN single point with band energies, 13 runs (14 atoms, 180 k-points, spin-polarised): from 2.9 min (bands at 47 k-points) to 7.1 min (bands at 320 k-points) on 16 vCPUs (AMD EPYC), summing to 62 min.", "BoltzTraP2, band interpolation and Boltzmann transport, 5 runs (14 atoms): from 4 s (16 bands, 47 irreducible k-points) to 35 s (17 bands, 2,157 irreducible k-points) on 4 vCPUs (Intel Xeon), summing to 55 s.", "Together these used 17 vCPU-hours."]}}